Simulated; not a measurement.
{"subject": "Diffusion of Zn along the coincidence interface of Mo(110) with Ti-terminated TiN(111)", "series": ["Solutes and the host's own atoms diffusing along the coincidence interface of Mo(110) with Ti-terminated TiN(111), in which the moving element changes", "Diffusion of Zn along interfaces of Mo (bcc), in which the liner or cap changes"], "method": "Plane-wave PAW r²SCAN, at a cutoff of 510 eV, with no spin–orbit coupling, zero-point energy, tunnelling or entropy. The periodic cell has 175 sites and one defect, 7.7 Å from its images. Its size is fixed, as are the atoms at its second interface, 13.5 Å away through the Mo and 9.6 Å on the other side. The perfect crystal's cell has 128 sites, and meshes that are about as dense. A learned potential proposed the defect's forms and the hops between them, some of several atoms at once, from 4.5 Å into the Mo, where heights are negative, to 1.0 Å beyond the interface. The guest wasn't tried on the sites of the TiN or inside that, where it may lie lower. An optimiser of ours then relaxed on r²SCAN's forces the forms that might be lowest, and the forms and saddles of the lowest routes, aiming at 0.03 eV/Å, on 4 k-points and with a Gaussian smearing of 0.25 eV. Those runs had no spin. Hops in which atoms pass from site to site in a ring round the cell were left out. Each relaxed hop was traced from end to end, in steps that move no atom by more than about 1 Å, so a short one may have no points but its ends and its top. No frequencies were calculated. Each energy is a single point on 24 k-points, with a search for lower electronic states, extrapolated from a smearing of 0.15 eV. There the program solves a few k-points and interpolates to the rest, and the search's trials take a coarser mesh. The other methods are such single points on r²SCAN's deciding structures, on 24 k-points, scaled to their own volume of Mo: PBEsol (480 eV, lengths × 0.9932) and RPBE (480 eV, lengths × 1.008). Lengths, charges and moments are r²SCAN's. A route is a chain of hops that carries Zn on without end, at least partly along the named direction, and its migration barrier is its highest point over that defect's lowest form. A guest and its vacancy or extra atom travel together, within about half the cell's width, so routes on which they part are left out. Each activation energy counts from the lowest state in its own cell, so where the interface binds the mover it can have a higher one than the crystal and still carry more. An activation energy adds the cost of forming that defect from the lowest state of Zn in the same cell, with the host's atoms taken from or given to the perfect crystal.", "known_errors": "In random cases without a gap, a second search, twice as hard and on another potential, changed the easiest direction's value by 0.03 eV on average (2% of the mean value), and by over 0.1 eV in 4 of 32, and the other direction's by 0.02 eV on average (1% of the mean value), and by over 0.1 eV in 3 of 32. In tests, mostly of metals' grain boundaries, a new search in a cell of about twice the area changed the easiest direction's value by 0.15 eV on average (8% of the mean value), and by over 0.1 eV in 7 of 12, and the other direction's by 0.13 eV on average (6% of the mean value), and by over 0.1 eV in 3 of 11. One ordered boundary or interface at 0 K isn't a real one, which is more disordered and has many routes.", "lab_check": "This sort missed its lab check, of activation energies along wires' interfaces. Differences between liners or caps were off by 0.39 eV, or 128% of their measured size. Real liners and caps are often amorphous, and ours are crystals.", "clean_interface": {"method": "r²SCAN", "surface_cells_of_wire_and_partner": [14, 13], "angle_between_their_shortest_lattice_vectors_deg": 0.8, "wire_strain_percent": 0, "partner_principal_strains_percent": [0.2, -2.7], "wire_thickness_A": 13.5, "partner_thickness_A": 9.7, "wire_atoms_in_a_full_layer": 14, "wire_atoms_added_at_the_interface": 0, "wires_outer_layers": [{"atoms": 14, "spacing_from_the_partners_first_layer_A": 2.35}], "pairs_across_the_interface": {"Mo-N": {"shortest_A": 3.59}, "Mo-Ti": {"shortest_A": 2.71, "within_3.77_A": {"pairs_per_nm2": 51.9, "mean_A": 3.07}}}, "work_of_separation_J_m2": 5.09, "work_of_parting_one_layer_within_the_wire_J_m2": 6.05, "found_by": "learned potentials' searches over translations and the number of the wire's atoms, with the lowest forms relaxed in r²SCAN. The orientation and termination were chosen, and the interface was kept sharp."}, "doubts": ["Some of these results are doubtful; see the notes after them."], "in_the_perfect_crystal": [{"defect": "Zn on a site", "searched": {"PET-MAD": {"starts": 5, "forms": 1}, "r²SCAN": {"forms": 1}}, "forms": [{"form": "A", "Zn": {"neighbours_A": {"Mo": [2.76, 2.76, 2.76, 2.76, 2.76, 2.76, 2.76, 2.76, 3.11, 3.11, 3.11, 3.11, 3.11, 3.11]}, "next_atom_beyond_those_A": 4.46, "Voronoi_volume_A3": 15.9, "from_the_nearest_Mo_site_A": 0.0, "Bader_charge_e": -0.14}, "over_the_lowest_form_eV": {"r²SCAN": 0.0}}], "lowest_form_over_the_lowest_state_of_Zn_here_eV": {"r²SCAN": 0.0, "PBEsol": 0.0, "RPBE": 0.0}}, {"defect": "Zn in place of Mo, with one Mo vacancy", "searched": {"PET-MAD": {"starts": 25, "forms": 5, "paths": 11}, "r²SCAN": {"forms": 3, "paths": 3}}, "forms": [{"form": "A", "Zn": {"neighbours_A": {"Mo": [2.72, 2.72, 2.72, 2.78, 2.79, 2.79, 2.9, 3.01, 3.01, 3.01, 3.2, 3.21, 3.21]}, "next_atom_beyond_those_A": 4.3, "Voronoi_volume_A3": 17.6, "from_the_nearest_Mo_site_A": 0.16, "Bader_charge_e": -0.15}, "emptiest_Mo_site_before_it_was_emptied": {"neighbours_A": {"Mo": [2.73, 2.73, 2.73, 2.73, 2.73, 2.73, 2.73, 2.73, 3.15, 3.15, 3.15, 3.15, 3.15, 3.15]}, "next_atom_beyond_those_A": 4.46, "Voronoi_volume_A3": 15.6}, "nearest_atom_to_that_site_now_A": 2.57, "Zn_to_that_A": 2.57, "over_the_lowest_form_eV": {"r²SCAN": 0.0}}, {"form": "B", "Zn": {"neighbours_A": {"Mo": [2.75, 2.75, 2.75, 2.75, 2.76, 2.76, 2.76, 2.76, 3.1, 3.1, 3.1, 3.1, 3.12]}, "next_atom_beyond_those_A": 4.43, "Voronoi_volume_A3": 16.2, "from_the_nearest_Mo_site_A": 0.01, "Bader_charge_e": -0.24}, "emptiest_Mo_site_before_it_was_emptied": {"neighbours_A": {"Mo": [2.73, 2.73, 2.73, 2.73, 2.73, 2.73, 2.73, 2.73, 3.15, 3.15, 3.15, 3.15, 3.15, 3.15]}, "next_atom_beyond_those_A": 4.46, "Voronoi_volume_A3": 15.6}, "nearest_atom_to_that_site_now_A": 2.71, "Zn_to_that_A": 3.14, "over_the_lowest_form_eV": {"r²SCAN": 0.38}}], "lowest_form_over_the_lowest_state_of_Zn_here_eV": {"r²SCAN": 2.88, "PBEsol": 2.82, "RPBE": 2.59}, "main_hops": [{"hop": 1, "between_forms": ["A", "A"], "atoms_that_move_A": [["Zn", 2.4]], "Zn_at_the_top": {"neighbours_A": {"Mo": [2.65, 2.65, 2.65, 2.65, 2.65, 2.65]}, "next_atom_beyond_those_A": 3.39, "Voronoi_volume_A3": 19.3, "Bader_charge_e": -0.09}, "top_over_its_two_ends_eV": {"r²SCAN": [0.5, 0.5]}, "top_over_the_lowest_form_eV": {"r²SCAN": 0.5}}, {"hop": 2, "between_forms": ["A", "B"], "atoms_that_move_A": [["Mo", 2.68]], "Mo_at_the_top": {"neighbours_A": {"Mo": [2.63, 2.63, 2.67, 2.69, 2.7], "Zn": [2.68]}, "next_atom_beyond_those_A": 3.25, "Voronoi_volume_A3": 19.2, "Bader_charge_e": 0.14}, "top_over_its_two_ends_eV": {"r²SCAN": [1.48, 1.1]}, "top_over_the_lowest_form_eV": {"r²SCAN": 1.48}}], "lowest_route_in_any_direction": {"hops_in_a_repeat": 5, "repeat_A": 2.74, "highest_hop": 2, "migration_barrier_eV": {"r²SCAN": 1.48, "PBEsol": 1.36, "RPBE": 1.33}}}, {"defect": "Zn as an interstitial, or on a site beside an interstitial Mo atom", "not_calculated": "The learned potential put this defect's forms, and any routes that it found, over 1 eV above another's."}], "at_the_interface": [{"defect": "Zn on a site", "searched": {"PET-MAD": {"starts": 44, "forms": 28}, "r²SCAN": {"forms": 13}}, "forms": [{"form": "A", "Zn": {"height_A": -1.16, "neighbours_A": {"Ti": [2.7, 2.98, 3.08], "Mo": [2.71, 2.72, 2.73, 2.74, 2.8, 2.82, 3.06, 3.1, 3.11, 3.21], "N": [3.51]}, "next_atom_beyond_those_A": 3.99, "Voronoi_volume_A3": 16.3, "from_the_nearest_Mo_site_A": 0.07, "Bader_charge_e": -0.45}, "over_the_lowest_form_eV": {"r²SCAN": 0.0}}, {"form": "B", "Zn": {"height_A": -1.11, "neighbours_A": {"Ti": [2.71, 2.88, 3.03], "Mo": [2.72, 2.74, 2.77, 2.78, 2.8, 2.82, 3.01, 3.1, 3.13, 3.14]}, "next_atom_beyond_those_A": 3.77, "Voronoi_volume_A3": 16.2, "from_the_nearest_Mo_site_A": 0.07, "Bader_charge_e": -0.48}, "over_the_lowest_form_eV": {"r²SCAN": 0.04}}, {"form": "C", "Zn": {"height_A": -1.12, "neighbours_A": {"Ti": [2.72, 2.84, 3.11], "Mo": [2.72, 2.75, 2.77, 2.79, 2.79, 2.8, 3.0, 3.06, 3.12, 3.14]}, "next_atom_beyond_those_A": 3.71, "Voronoi_volume_A3": 16.2, "from_the_nearest_Mo_site_A": 0.07, "Bader_charge_e": -0.48}, "over_the_lowest_form_eV": {"r²SCAN": 0.07}}], "lowest_form_over_the_lowest_state_of_Zn_here_eV": {"r²SCAN": 0.0, "PBEsol": 0.0, "RPBE": 0.0}}, {"defect": "Zn in place of Mo, with one Mo vacancy", "searched": {"PET-MAD": {"starts": 312, "forms": 291, "paths": 702}, "r²SCAN": {"forms": 41, "paths": 16, "further_tops_looked_at": 30}}, "forms": [{"form": "A", "Zn": {"height_A": -1.15, "neighbours_A": {"Ti": [2.7, 2.86], "Mo": [2.71, 2.77, 2.78, 2.79, 2.82, 3.0, 3.03, 3.04, 3.18]}, "next_atom_beyond_those_A": 3.38, "Voronoi_volume_A3": 18.0, "from_the_nearest_Mo_site_A": 0.09, "Bader_charge_e": -0.46}, "emptiest_Mo_site_before_it_was_emptied": {"height_A": -1.21, "neighbours_A": {"Mo": [2.68, 2.68, 2.69, 2.71, 2.74, 2.75, 3.12, 3.14, 3.19, 3.22], "Ti": [2.73, 3.05, 3.12]}, "next_atom_beyond_those_A": 3.61, "Voronoi_volume_A3": 16.2}, "nearest_atom_to_that_site_now_A": 2.55, "Zn_to_that_A": 2.63, "over_the_lowest_form_eV": {"r²SCAN": 0.0}}, {"form": "B", "Zn": {"height_A": -1.16, "neighbours_A": {"Mo": [2.71, 2.76, 2.78, 2.79, 2.81, 3.03, 3.07, 3.17, 3.23], "Ti": [2.75, 2.81, 3.21]}, "next_atom_beyond_those_A": 3.64, "Voronoi_volume_A3": 17.9, "from_the_nearest_Mo_site_A": 0.1, "Bader_charge_e": -0.49}, "emptiest_Mo_site_before_it_was_emptied": {"height_A": -1.21, "neighbours_A": {"Mo": [2.68, 2.68, 2.69, 2.71, 2.74, 2.75, 3.12, 3.14, 3.19, 3.22], "Ti": [2.73, 3.05, 3.12]}, "next_atom_beyond_those_A": 3.61, "Voronoi_volume_A3": 16.2}, "nearest_atom_to_that_site_now_A": 2.64, "Zn_to_that_A": 2.76, "over_the_lowest_form_eV": {"r²SCAN": 0.01}}, {"form": "C", "Zn": {"height_A": -1.13, "neighbours_A": {"Ti": [2.68, 2.92, 3.19], "Mo": [2.69, 2.75, 2.8, 2.82, 2.93, 2.98, 3.07, 3.25, 3.33]}, "next_atom_beyond_those_A": 3.51, "Voronoi_volume_A3": 18.6, "from_the_nearest_Mo_site_A": 0.23, "Bader_charge_e": -0.46}, "emptiest_Mo_site_before_it_was_emptied": {"height_A": -1.2, "neighbours_A": {"Mo": [2.66, 2.69, 2.71, 2.71, 2.73, 2.75, 3.13, 3.14, 3.15, 3.22], "Ti": [2.72, 3.0, 3.15]}, "next_atom_beyond_those_A": 3.6, "Voronoi_volume_A3": 16.1}, "nearest_atom_to_that_site_now_A": 2.47, "Zn_to_that_A": 2.47, "over_the_lowest_form_eV": {"r²SCAN": 0.02}}, {"form": "D", "Zn": {"height_A": -1.16, "neighbours_A": {"Ti": [2.69, 2.89, 3.28], "Mo": [2.7, 2.77, 2.78, 2.79, 2.79, 3.03, 3.03, 3.04, 3.17]}, "next_atom_beyond_those_A": 3.54, "Voronoi_volume_A3": 17.9, "from_the_nearest_Mo_site_A": 0.09, "Bader_charge_e": -0.46}, "emptiest_Mo_site_before_it_was_emptied": {"height_A": -1.19, "neighbours_A": {"Mo": [2.68, 2.7, 2.72, 2.73, 2.74, 2.76, 3.12, 3.15, 3.2, 3.22], "Ti": [2.74, 2.94, 3.27]}, "next_atom_beyond_those_A": 3.61, "Voronoi_volume_A3": 16.4}, "nearest_atom_to_that_site_now_A": 2.47, "Zn_to_that_A": 2.67, "over_the_lowest_form_eV": {"r²SCAN": 0.05}}, {"form": "E", "Zn": {"height_A": -1.18, "neighbours_A": {"Mo": [2.73, 2.74, 2.76, 2.78, 2.89, 3.0, 3.1, 3.16, 3.23], "Ti": [2.74, 2.84, 3.27]}, "next_atom_beyond_those_A": 3.53, "Voronoi_volume_A3": 18.1, "from_the_nearest_Mo_site_A": 0.09, "Bader_charge_e": -0.46}, "emptiest_Mo_site_before_it_was_emptied": {"height_A": -1.18, "neighbours_A": {"Mo": [2.67, 2.71, 2.72, 2.72, 2.74, 2.76, 3.12, 3.13, 3.16, 3.19], "Ti": [2.71, 2.9, 3.24]}, "next_atom_beyond_those_A": 3.59, "Voronoi_volume_A3": 16.1}, "nearest_atom_to_that_site_now_A": 2.63, "Zn_to_that_A": 2.63, "over_the_lowest_form_eV": {"r²SCAN": 0.07}}, {"form": "F", "Zn": {"height_A": -1.17, "neighbours_A": {"Mo": [2.69, 2.73, 2.73, 2.75, 2.8, 3.06, 3.07, 3.11, 3.29], "Ti": [2.7, 3.02, 3.03], "N": [3.5]}, "next_atom_beyond_those_A": 3.96, "Voronoi_volume_A3": 17.8, "from_the_nearest_Mo_site_A": 0.12, "Bader_charge_e": -0.47}, "emptiest_Mo_site_before_it_was_emptied": {"height_A": -1.17, "neighbours_A": {"Mo": [2.71, 2.72, 2.72, 2.74, 2.75, 2.78], "Ti": [2.79, 2.84]}, "next_atom_beyond_those_A": 3.14, "Voronoi_volume_A3": 16.5}, "nearest_atom_to_that_site_now_A": 2.66, "Zn_to_that_A": 2.79, "over_the_lowest_form_eV": {"r²SCAN": 0.19}}, {"form": "G", "Zn": {"height_A": -1.15, "neighbours_A": {"Mo": [2.68, 2.7, 2.71, 2.73, 2.78, 2.81, 3.04, 3.07, 3.27], "Ti": [2.7, 2.96, 3.05], "N": [3.49]}, "next_atom_beyond_those_A": 3.89, "Voronoi_volume_A3": 16.4, "from_the_nearest_Mo_site_A": 0.1, "Bader_charge_e": -0.56}, "emptiest_Mo_site_before_it_was_emptied": {"height_A": -3.43, "neighbours_A": {"Mo": [2.7, 2.71, 2.72, 2.72, 2.73, 2.73, 2.74, 2.78, 3.13, 3.13, 3.14, 3.15, 3.16, 3.16]}, "next_atom_beyond_those_A": 4.43, "Voronoi_volume_A3": 15.6}, "nearest_atom_to_that_site_now_A": 2.67, "Zn_to_that_A": 3.21, "over_the_lowest_form_eV": {"r²SCAN": 0.5}}], "lowest_form_over_the_lowest_state_of_Zn_here_eV": {"r²SCAN": 2.61, "PBEsol": 2.59, "RPBE": 2.34}, "main_hops": [{"hop": 1, "between_forms": ["D", "E"], "atoms_that_move_A": [["Zn", 2.57]], "Zn_at_the_top": {"height_A": -1.1, "neighbours_A": {"Ti": [2.57], "Mo": [2.63, 2.63, 2.69, 2.75]}, "next_atom_beyond_those_A": 3.03, "Voronoi_volume_A3": 19.8, "Bader_charge_e": -0.38}, "top_over_its_two_ends_eV": {"r²SCAN": [0.67, 0.64]}, "top_over_the_lowest_form_eV": {"r²SCAN": 0.71}}, {"hop": 2, "between_forms": ["G", "one that isn't listed"], "atoms_that_move_A": [["Mo", 2.57]], "Mo_at_the_top": {"height_A": -2.49, "neighbours_A": {"Mo": [2.63, 2.64, 2.66, 2.68, 2.8], "Zn": [2.66]}, "next_atom_beyond_those_A": 3.14, "Voronoi_volume_A3": 18.9, "Bader_charge_e": 0.12}, "top_over_the_lowest_form_eV": {"r²SCAN": 1.38}}, {"hop": 3, "between_forms": ["one that isn't listed", "one that isn't listed"], "atoms_that_move_A": [["Mo", 2.52]], "Mo_at_the_top": {"height_A": -2.46, "neighbours_A": {"Mo": [2.62, 2.63, 2.65, 2.7, 2.81], "Zn": [2.68]}, "next_atom_beyond_those_A": 3.16, "Voronoi_volume_A3": 19.2, "Bader_charge_e": 0.12}, "top_over_the_lowest_form_eV": {"r²SCAN": 1.38}}, {"hop": 4, "between_forms": ["one that isn't listed", "E"], "atoms_that_move_A": [["Mo", 2.65]], "Mo_at_the_top": {"height_A": -2.47, "neighbours_A": {"Mo": [2.6, 2.63, 2.67, 2.68, 2.73], "Zn": [2.66]}, "next_atom_beyond_those_A": 3.2, "Voronoi_volume_A3": 18.9, "Bader_charge_e": 0.09}, "top_over_the_lowest_form_eV": {"r²SCAN": 1.41}}, {"hop": 5, "between_forms": ["G", "F"], "atoms_that_move_A": [["Mo", 2.66]], "Mo_at_the_top": {"height_A": -2.53, "neighbours_A": {"Mo": [2.64, 2.64, 2.66, 2.67, 2.84], "Zn": [2.72]}, "next_atom_beyond_those_A": 3.15, "Voronoi_volume_A3": 19.3, "Bader_charge_e": 0.13}, "top_over_its_two_ends_eV": {"r²SCAN": [0.93, 1.25]}, "top_over_the_lowest_form_eV": {"r²SCAN": 1.43}}], "lowest_route_along_[-111]": {"hops_in_a_repeat": 16, "repeat_A": {"[-111]": 7.28, "[1-12]": 2.57}, "highest_hop": 5, "migration_barrier_eV": {"r²SCAN": 1.43, "PBEsol": 1.33, "RPBE": 1.31}}, "lowest_route_along_[1-12]": {"hops_in_a_repeat": 16, "repeat_A": {"[-111]": 7.28, "[1-12]": 2.57}, "highest_hop": 5, "migration_barrier_eV": {"r²SCAN": 1.43, "PBEsol": 1.33, "RPBE": 1.31}}}, {"defect": "Zn as an interstitial, or on a site beside an interstitial Mo atom", "searched": {"PET-MAD": {"starts": 332, "forms": 78, "paths": 740}, "r²SCAN": {"forms": 14, "paths": 13, "further_tops_looked_at": 25}}, "forms": [{"form": "A", "Zn": {"height_A": -0.47, "neighbours_A": {"Mo": [2.3, 2.31, 2.47, 2.48], "Ti": [2.38, 2.4]}, "next_atom_beyond_those_A": 2.9, "Voronoi_volume_A3": 12.6, "from_the_nearest_Mo_site_A": 1.71, "Bader_charge_e": -1.03}, "over_the_lowest_form_eV": {"r²SCAN": 0.0}}, {"form": "B", "Zn": {"height_A": -0.47, "neighbours_A": {"Mo": [2.29, 2.31, 2.47, 2.49], "Ti": [2.37, 2.41]}, "next_atom_beyond_those_A": 2.89, "Voronoi_volume_A3": 12.6, "from_the_nearest_Mo_site_A": 1.63, "Bader_charge_e": -1.03}, "over_the_lowest_form_eV": {"r²SCAN": 0.04}}, {"form": "C", "Zn": {"height_A": -0.48, "neighbours_A": {"Mo": [2.29, 2.32, 2.45, 2.48], "Ti": [2.36, 2.44]}, "next_atom_beyond_those_A": 2.89, "Voronoi_volume_A3": 12.7, "from_the_nearest_Mo_site_A": 1.56, "Bader_charge_e": -1.01}, "over_the_lowest_form_eV": {"r²SCAN": 0.06}}, {"form": "D", "Zn": {"height_A": -1.03, "neighbours_A": {"Mo": [2.36, 2.42, 2.47, 2.62, 2.81, 2.85], "Ti": [2.73, 2.78]}, "next_atom_beyond_those_A": 3.0, "Voronoi_volume_A3": 14.5, "from_the_nearest_Mo_site_A": 0.76, "Bader_charge_e": -0.58}, "Mo_atom_farthest_off_a_site": {"height_A": -1.14, "neighbours_A": {"Mo": [2.31, 2.35, 2.56, 2.68, 2.79, 2.8], "Ti": [2.79]}, "next_atom_beyond_those_A": 2.91, "Voronoi_volume_A3": 14.8, "from_the_nearest_Mo_site_A": 1.29}, "Zn_to_that_A": 4.0, "host_atoms_well_off_their_sites": 3, "over_the_lowest_form_eV": {"r²SCAN": 1.04}}, {"form": "E", "Zn": {"height_A": -0.59, "neighbours_A": {"Mo": [2.26, 2.37, 2.39, 2.52, 2.81], "Ti": [2.33, 2.63]}, "next_atom_beyond_those_A": 2.93, "Voronoi_volume_A3": 13.1, "from_the_nearest_Mo_site_A": 1.16, "Bader_charge_e": -0.92}, "Mo_atom_farthest_off_a_site": {"height_A": -1.14, "neighbours_A": {"Zn": [2.26], "Mo": [2.47, 2.47, 2.47, 2.48], "Ti": [2.58]}, "next_atom_beyond_those_A": 3.19, "Voronoi_volume_A3": 14.4, "from_the_nearest_Mo_site_A": 1.32}, "Zn_to_that_A": 2.26, "host_atoms_well_off_their_sites": 1, "over_the_lowest_form_eV": {"r²SCAN": 1.47}}], "lowest_form_over_the_lowest_state_of_Zn_here_eV": {"r²SCAN": 3.3, "PBEsol": 3.28, "RPBE": 3.23}, "main_hops": [{"hop": 1, "between_forms": ["D", "E"], "atoms_that_move_A": [["Mo", 2.7], ["Mo", 1.69], ["Mo", 1.5], ["Zn", 1.22], ["Mo", 0.82]], "Zn_at_the_top": {"height_A": -0.66, "neighbours_A": {"Mo": [2.3, 2.34, 2.57, 2.77, 2.85], "Ti": [2.42, 2.59, 2.83]}, "next_atom_beyond_those_A": 2.91, "Voronoi_volume_A3": 13.8, "Bader_charge_e": -0.87}, "top_over_its_two_ends_eV": {"r²SCAN": [0.81, 0.38]}, "top_over_the_lowest_form_eV": {"r²SCAN": 1.85}}], "lowest_route_along_[-111]": {"hops_in_a_repeat": 8, "repeat_A": {"[-111]": 7.28, "[1-12]": 2.57}, "highest_hop": 1, "migration_barrier_eV": {"r²SCAN": 1.85, "PBEsol": 1.82, "RPBE": 1.72}}, "lowest_route_along_[1-12]": {"hops_in_a_repeat": 8, "repeat_A": {"[-111]": 7.28, "[1-12]": 2.57}, "highest_hop": 1, "migration_barrier_eV": {"r²SCAN": 1.85, "PBEsol": 1.82, "RPBE": 1.72}}}], "result": {"in the perfect crystal": {"carried_in_r²SCAN_by": "Zn in place of Mo, with one Mo vacancy", "activation_energy_eV": {"r²SCAN": 4.35, "PBEsol": 4.18, "RPBE": 3.92}}, "along [-111]": {"carried_in_r²SCAN_by": "Zn in place of Mo, with one Mo vacancy", "activation_energy_eV": {"r²SCAN": 4.04, "PBEsol": 3.92, "RPBE": 3.65}}, "along [1-12]": {"carried_in_r²SCAN_by": "Zn in place of Mo, with one Mo vacancy", "activation_energy_eV": {"r²SCAN": 4.04, "PBEsol": 3.92, "RPBE": 3.65}}, "segregation_energy_eV_negative_if_bound": {"r²SCAN": -0.33, "PBEsol": -0.3, "RPBE": -0.3}, "easiest_top_over_the_lowest_state_in_the_perfect_crystal_eV": {"r²SCAN": 3.71, "PBEsol": 3.62, "RPBE": 3.35}, "easiest_direction_less_the_perfect_crystal_eV": {"r²SCAN": -0.31, "PBEsol": -0.26, "RPBE": -0.27}, "agreement": "The methods agree on the sign. In r²SCAN, PBEsol and RPBE the activation energy is lower along the interface. They span 0.05 eV, or 16% of the largest.", "with_the_segregation_energy_counted": {"about": "That difference plus the segregation energy is the change in the activation energy of the flux of Zn, while it's dilute and in equilibrium with the perfect crystal. A strongly bound one soon fills its sites, and then gains less.", "easiest_direction_less_the_perfect_crystal_eV": {"r²SCAN": -0.64, "PBEsol": -0.56, "RPBE": -0.57}, "agreement": "The methods agree on the sign. In r²SCAN, PBEsol and RPBE that flux has a lower activation energy along the interface. They span 0.08 eV, or 12% of the largest."}, "log10_rates": {"about": "The common logarithm of (kT/h) exp(−E/kT), per second, with that activation energy as E. The prefactor is assumed, and entropies and correlation are left out, so it may be off by a few powers of ten.", "at_100_C": {"easiest direction": {"r²SCAN": -41.7, "PBEsol": -40.1, "RPBE": -36.4, "spread": 5.3}, "perfect crystal": {"r²SCAN": -45.9, "PBEsol": -43.6, "RPBE": -40.1, "spread": 5.8}}, "at_400_C": {"easiest direction": {"r²SCAN": -17.1, "PBEsol": -16.2, "RPBE": -14.2, "spread": 2.9}, "perfect crystal": {"r²SCAN": -19.4, "PBEsol": -18.1, "RPBE": -16.2, "spread": 3.2}}}}, "structures": {"of": "Zn in place of Mo, with one Mo vacancy, at the interface, relaxed in r²SCAN", "cell_A": [[7.2762, 2.5725, 0.0], [-1.819, 12.8626, 0.0], [1.4082, 1.3979, 23.1221]], "interface_at_z_A": 11.56, "symbols": "N N N N N N N N N N N N N Ti Ti Ti Ti Ti Ti Ti Ti Ti Ti Ti Ti Ti Mo Mo Mo Mo Mo Mo Mo Mo Mo Mo Mo Mo Mo Mo Ti Ti Ti Ti Ti Ti Ti Ti Ti Ti Ti Ti Ti N N N N N N N N N N N N N Ti Ti Ti Ti Ti Ti Ti Ti Ti Ti Ti Ti Ti N N N N N N N N N N N N N Ti Ti Ti Ti Ti Ti Ti Ti Ti Ti Ti Ti Ti Mo Mo Mo Mo Mo Mo Mo Mo Mo Mo Mo Mo Mo Mo Mo Mo Mo Mo Mo Mo Mo Mo Mo Mo Mo Mo Mo Mo Mo Mo Mo Mo Mo Mo Mo Mo Mo Mo Mo Mo Mo Mo Mo Mo Mo Mo Mo Mo Mo Mo Mo Mo Mo Mo Mo Mo Mo Mo Mo Mo Mo Mo Mo Mo Mo Mo Mo Mo Zn", "lowest_form_A": [[0.02, 13.75, 18.85], [1.5, 11.16, 18.86], [6.19, 3.46, 18.85], [5.85, 13.73, 18.86], [7.36, 11.15, 18.87], [1.68, 6.02, 18.86], [2.94, 13.74, 18.85], [4.42, 11.15, 18.86], [5.99, 8.58, 18.86], [7.6, 6.03, 18.85], [3.03, 8.58, 18.87], [4.64, 6.02, 18.85], [3.26, 3.46, 18.85], [1.85, 2.61, 20.04], [1.47, 12.88, 20.05], [6.18, 5.19, 20.03], [5.85, 15.46, 20.05], [-0.0, 10.3, 20.05], [1.55, 7.74, 20.03], [4.77, 2.6, 20.05], [4.37, 12.88, 20.05], [5.86, 10.31, 20.04], [7.5, 7.76, 20.02], [2.92, 10.3, 20.05], [4.52, 7.74, 20.02], [3.21, 5.19, 20.02], [-0.44, 14.19, 22.39], [3.23, 3.9, 22.43], [2.43, 6.52, 22.39], [1.53, 9.12, 22.4], [0.56, 11.66, 22.37], [5.93, 3.9, 22.41], [5.13, 6.5, 22.4], [4.26, 9.12, 22.4], [3.32, 11.68, 22.38], [2.31, 14.2, 22.38], [7.82, 6.48, 22.42], [6.98, 9.1, 22.39], [6.07, 11.69, 22.39], [5.07, 14.22, 22.37], [4.43, 12.9, 12.78], [5.99, 10.31, 12.74], [1.4, 12.88, 12.75], [3.0, 10.3, 12.68], [4.66, 7.75, 12.73], [6.18, 5.17, 12.72], [0.04, 10.3, 12.73], [1.7, 7.74, 12.75], [3.26, 5.17, 12.72], [4.72, 2.6, 12.74], [0.33, 5.18, 12.73], [1.79, 2.61, 12.72], [5.8, 15.47, 12.73], [2.95, 12.03, 13.85], [4.52, 9.48, 13.9], [0.02, 12.03, 13.93], [1.58, 9.47, 13.9], [3.18, 6.9, 13.9], [4.7, 4.32, 13.92], [5.9, 12.03, 13.94], [0.22, 6.9, 13.91], [1.77, 4.33, 13.92], [3.25, 1.74, 13.89], [6.11, 6.9, 13.91], [7.61, 4.32, 13.93], [4.37, 14.6, 13.94], [2.91, 13.74, 15.11], [4.44, 11.18, 15.11], [-0.01, 13.76, 15.12], [1.53, 11.17, 15.11], [3.09, 8.61, 15.13], [4.63, 6.04, 15.12], [5.86, 13.75, 15.14], [0.13, 8.61, 15.13], [1.7, 6.04, 15.13], [3.22, 3.45, 15.12], [6.03, 8.62, 15.13], [7.57, 6.04, 15.13], [6.16, 3.46, 15.13], [1.48, 12.88, 16.39], [3.01, 10.31, 16.39], [5.83, 15.46, 16.39], [0.07, 10.31, 16.39], [1.63, 7.74, 16.38], [3.2, 5.17, 16.38], [4.41, 12.88, 16.39], [5.95, 10.32, 16.38], [7.52, 7.75, 16.38], [1.79, 2.6, 16.39], [4.58, 7.74, 16.38], [6.14, 5.17, 16.38], [4.72, 2.6, 16.39], [1.47, 14.6, 17.65], [2.98, 12.02, 17.65], [7.63, 4.31, 17.65], [0.05, 12.02, 17.65], [1.56, 9.44, 17.64], [3.12, 6.88, 17.64], [4.39, 14.6, 17.65], [5.9, 12.01, 17.65], [7.45, 9.44, 17.64], [1.75, 4.31, 17.64], [4.5, 9.44, 17.64], [6.07, 6.88, 17.64], [4.69, 4.32, 17.65], [4.6, 14.11, 1.48], [0.95, 1.24, 1.5], [0.05, 3.82, 1.53], [6.44, 8.97, 1.5], [5.52, 11.55, 1.47], [1.87, 14.1, 1.49], [2.78, 3.82, 1.52], [1.89, 6.39, 1.52], [0.98, 8.97, 1.48], [0.05, 11.54, 1.47], [5.5, 3.82, 1.51], [4.61, 6.39, 1.53], [3.71, 8.97, 1.49], [2.78, 11.54, 1.47], [3.7, 12.82, 3.72], [5.51, 15.39, 3.72], [6.43, 5.1, 3.74], [5.51, 7.68, 3.73], [4.61, 10.25, 3.71], [0.96, 12.82, 3.72], [1.88, 2.53, 3.73], [0.97, 5.11, 3.73], [0.06, 7.68, 3.72], [-0.86, 10.25, 3.71], [4.61, 2.53, 3.74], [3.7, 5.1, 3.74], [2.78, 7.68, 3.73], [1.88, 10.25, 3.72], [2.79, 11.54, 5.95], [4.61, 14.09, 5.98], [5.52, 3.81, 5.98], [4.6, 6.38, 5.97], [3.7, 8.96, 5.95], [0.06, 11.53, 5.95], [0.97, 1.24, 5.98], [0.06, 3.8, 5.98], [6.42, 8.97, 5.96], [5.51, 11.55, 5.95], [1.88, 14.11, 5.95], [2.78, 3.81, 5.97], [1.88, 6.39, 5.96], [0.97, 8.97, 5.95], [1.9, 10.25, 8.16], [3.7, 12.83, 8.23], [4.64, 2.53, 8.18], [3.68, 5.09, 8.2], [2.76, 7.68, 8.17], [-0.82, 10.25, 8.18], [5.55, 15.39, 8.21], [6.42, 5.09, 8.22], [5.5, 7.67, 8.18], [4.58, 10.27, 8.17], [1.0, 12.8, 8.16], [1.91, 2.51, 8.23], [0.95, 5.1, 8.19], [0.04, 7.67, 8.15], [0.93, 8.97, 10.38], [2.74, 3.82, 10.41], [1.79, 6.35, 10.38], [5.54, 11.61, 10.36], [4.78, 14.13, 10.42], [5.48, 3.76, 10.42], [4.53, 6.36, 10.39], [3.63, 8.93, 10.39], [0.28, 11.62, 10.37], [1.04, 1.25, 10.41], [7.26, 6.35, 10.4], [6.34, 8.94, 10.38], [2.01, 14.08, 10.41]], "top_of_the_easiest_route_A": [[0.02, 13.75, 18.85], [1.5, 11.16, 18.86], [6.19, 3.46, 18.85], [5.85, 13.73, 18.86], [7.36, 11.15, 18.87], [1.68, 6.02, 18.86], [2.94, 13.74, 18.85], [4.42, 11.15, 18.86], [5.99, 8.58, 18.86], [7.6, 6.03, 18.85], [3.03, 8.58, 18.87], [4.64, 6.02, 18.85], [3.26, 3.46, 18.85], [1.85, 2.61, 20.04], [1.47, 12.88, 20.05], [6.18, 5.19, 20.03], [5.85, 15.46, 20.05], [-0.0, 10.3, 20.05], [1.55, 7.74, 20.03], [4.77, 2.6, 20.05], [4.37, 12.88, 20.05], [5.86, 10.31, 20.04], [7.5, 7.76, 20.02], [2.92, 10.3, 20.05], [4.52, 7.74, 20.02], [3.21, 5.19, 20.02], [-0.44, 14.19, 22.39], [3.23, 3.9, 22.43], [2.43, 6.52, 22.39], [1.53, 9.12, 22.4], [0.56, 11.66, 22.37], [5.93, 3.9, 22.41], [5.13, 6.5, 22.4], [4.26, 9.12, 22.4], [3.32, 11.68, 22.38], [2.31, 14.2, 22.38], [7.82, 6.48, 22.42], [6.98, 9.1, 22.39], [6.07, 11.69, 22.39], [5.07, 14.22, 22.37], [4.37, 12.9, 12.76], [5.98, 10.34, 12.79], [1.4, 12.89, 12.7], [2.95, 10.29, 12.71], [4.62, 7.75, 12.68], [6.17, 5.18, 12.71], [0.01, 10.31, 12.75], [1.62, 7.74, 12.75], [3.26, 5.19, 12.72], [4.7, 2.6, 12.72], [0.31, 5.18, 12.72], [1.8, 2.61, 12.72], [5.79, 15.47, 12.72], [2.92, 12.02, 13.88], [4.5, 9.47, 13.86], [0.0, 12.03, 13.93], [1.55, 9.47, 13.92], [3.14, 6.92, 13.89], [4.68, 4.33, 13.91], [5.88, 12.04, 13.95], [0.18, 6.9, 13.93], [1.76, 4.34, 13.91], [3.25, 1.74, 13.92], [6.08, 6.92, 13.88], [7.6, 4.33, 13.92], [4.35, 14.6, 13.93], [2.9, 13.74, 15.11], [4.43, 11.17, 15.11], [-0.03, 13.76, 15.12], [1.5, 11.18, 15.12], [3.07, 8.62, 15.11], [4.62, 6.05, 15.11], [5.84, 13.75, 15.14], [0.12, 8.61, 15.14], [1.68, 6.05, 15.13], [3.21, 3.47, 15.12], [5.99, 8.62, 15.11], [7.55, 6.05, 15.12], [6.13, 3.46, 15.12], [1.47, 12.89, 16.39], [3.0, 10.31, 16.39], [5.82, 15.46, 16.39], [0.06, 10.32, 16.4], [1.62, 7.74, 16.39], [3.19, 5.17, 16.37], [4.4, 12.88, 16.39], [5.94, 10.32, 16.39], [7.51, 7.75, 16.37], [1.78, 2.61, 16.38], [4.56, 7.74, 16.37], [6.12, 5.18, 16.37], [4.71, 2.6, 16.38], [1.47, 14.6, 17.65], [2.97, 12.02, 17.65], [7.63, 4.32, 17.65], [0.04, 12.02, 17.65], [1.56, 9.44, 17.64], [3.12, 6.88, 17.64], [4.39, 14.6, 17.65], [5.9, 12.01, 17.65], [7.44, 9.44, 17.64], [1.74, 4.31, 17.64], [4.5, 9.44, 17.64], [6.07, 6.88, 17.64], [4.69, 4.32, 17.65], [4.62, 14.11, 1.49], [0.98, 1.24, 1.5], [0.07, 3.83, 1.53], [6.46, 8.98, 1.5], [5.54, 11.55, 1.48], [1.89, 14.1, 1.49], [2.8, 3.82, 1.52], [1.91, 6.4, 1.51], [1.0, 8.98, 1.49], [0.07, 11.54, 1.47], [5.52, 3.82, 1.51], [4.63, 6.4, 1.53], [3.73, 8.98, 1.49], [2.8, 11.55, 1.48], [3.73, 12.82, 3.72], [5.55, 15.39, 3.72], [6.46, 5.1, 3.73], [5.54, 7.69, 3.73], [4.64, 10.25, 3.72], [1.0, 12.82, 3.73], [1.92, 2.53, 3.73], [0.99, 5.12, 3.74], [0.09, 7.68, 3.72], [-0.82, 10.25, 3.72], [4.64, 2.53, 3.73], [3.73, 5.11, 3.73], [2.82, 7.69, 3.73], [1.91, 10.25, 3.72], [2.87, 11.53, 5.98], [4.67, 14.1, 5.97], [5.57, 3.81, 5.97], [4.66, 6.38, 5.94], [3.75, 8.98, 5.97], [0.11, 11.54, 5.96], [1.03, 1.24, 5.98], [0.12, 3.82, 5.95], [6.45, 8.99, 6.0], [5.56, 11.52, 5.98], [1.93, 14.11, 5.96], [2.84, 3.82, 5.97], [1.92, 6.4, 5.96], [1.0, 8.96, 5.95], [1.96, 10.28, 8.14], [3.81, 12.84, 8.17], [4.68, 2.54, 8.2], [3.75, 5.1, 8.19], [2.85, 7.66, 8.12], [-0.76, 10.23, 8.19], [5.6, 15.4, 8.21], [6.49, 5.09, 8.19], [5.58, 7.63, 8.13], [1.08, 12.83, 8.22], [1.94, 2.54, 8.19], [1.01, 5.1, 8.18], [0.14, 7.7, 8.19], [1.41, 9.08, 10.35], [1.99, 14.19, 10.39], [2.82, 3.83, 10.4], [1.91, 6.38, 10.38], [5.79, 11.65, 10.43], [4.75, 14.12, 10.4], [5.58, 3.84, 10.41], [4.6, 6.44, 10.33], [4.41, 9.86, 9.03], [0.27, 11.58, 10.38], [1.06, 1.26, 10.41], [7.34, 6.38, 10.38], [6.52, 9.04, 10.38], [2.98, 11.69, 10.45]]}, "notes_on_the_results": {"doubts": ["For Zn as an interstitial, or on a site beside an interstitial Mo atom, at the interface: its highest hop along [-111] moves 5 atoms at once, by 7.9 Å in all, in a cell only 7.7 Å wide, so its barrier may depend on that width.", "For Zn as an interstitial, or on a site beside an interstitial Mo atom, at the interface: its highest hop along [1-12] moves 5 atoms at once, by 7.9 Å in all, in a cell only 7.7 Å wide, so its barrier may depend on that width."]}, "run_times": ["search for forms and paths on the learned potential PET-MAD, 31 runs (127 to 176 atoms): 2 to 3,545 s each on 8 vCPUs (AMD EPYC, Intel Xeon).", "search for forms and paths on the learned potential PET-MAD, 2 runs (174 to 176 atoms): 3,907 to 5,199 s each on 16 vCPUs (AMD EPYC, Intel Xeon).", "force constants on the learned potential PET-MAD, from which DFT's optimiser starts, 28 runs (174 to 176 atoms): 36 to 259 s each on 8 vCPUs (AMD EPYC, Intel Xeon).", "r²SCAN relaxations of forms, paths and saddles in the DFT code, 34 runs (174 to 176 atoms): 12 to 355 s each on one H100.", "r²SCAN single point, with a search for lower electronic states, in the DFT code, 26 runs (127 to 176 atoms): 36 to 76 s each on one H100.", "PBEsol stresses of the perfect crystal, for its lattice, in the DFT code (1 atoms): 5 s on 16 vCPUs (AMD EPYC).", "PBEsol single point, with a search for lower electronic states, in the DFT code, 12 runs (127 to 176 atoms): 28 to 35 s each on one H100.", "RPBE stresses of the perfect crystal, for its lattice, in the DFT code (1 atoms): 4 s on 16 vCPUs (AMD EPYC).", "RPBE single point, with a search for lower electronic states, in the DFT code, 12 runs (127 to 176 atoms): 19 to 37 s each on one H100.", "r²SCAN single point, with a search for lower electronic states, in the DFT code (175 atoms): 56 s on one H200.", "PBEsol single point, with a search for lower electronic states, in the DFT code (175 atoms): 27 s on one H200.", "RPBE single point, with a search for lower electronic states, in the DFT code (175 atoms): 27 s on one H200.", "r²SCAN relaxations of forms, paths and saddles in the DFT code, 7 runs (127 to 128 atoms): 427 to 1,299 s each on 8 vCPUs (AMD EPYC 9755).", "r²SCAN single point, with a search for lower electronic states, in the DFT code (128 atoms): 387 s on 16 vCPUs (AMD EPYC).", "PBEsol single point, with a search for lower electronic states, in the DFT code (128 atoms): 217 s on 16 vCPUs (AMD EPYC).", "RPBE single point, with a search for lower electronic states, in the DFT code (128 atoms): 160 s on 16 vCPUs (AMD EPYC)."]}